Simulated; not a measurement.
{"formula": "PbCrPaO6", "space_group": "P312", "property": "relaxed structure and formation energy", "method": {"name": "r²SCAN", "program": "dft", "known_error": "On compounds of Pa to Cm in our tests, with or without rVV10, it missed over 50 measured formation enthalpies by 0.07 to 0.08 eV per atom and 147 volumes by 2.2% on average. Its competing phases and elements may have used any of our builds. Put on one zero, their energies agreed within 0.13 meV per atom in nine of ten, but about one magnetic run in fifty ended in another state."}, "notes": ["A learned potential took the relaxation's first steps, and DFT finished it. No distortion of lower symmetry was looked for, except any that an order of spins or orbitals brings, so the crystal may be unstable against one.", "The values with spin–orbit coupling rest on a further run, with no atom moved and the spins started along c. All the others leave it out. With Pa to Cm we haven't tested the coupling's effect on the formation energy against measurement, and it can differ much between functionals and between programs.", "The hull is built from a list of measured and predicted phases of these elements, in the same method. Most of those were relaxed by a learned potential and then loosely by DFT, which in a few left the potential's cell as it was.", "In our tests the cohesive energies of 22 transition metals missed by 0.4 eV per atom on average, and a compound carries its elements' errors in proportion.", "In our tests the cohesive energies of Th to Cm missed by up to 1 eV per atom.", "Without spin–orbit coupling, which lowers free atoms of Tl, Pb, Bi and Po, the cohesive energy is too high.", "Through its 6 O, Pb shares edges with 3 Cr, and corners with 6 Pa. Through its 6 O, Cr shares edges with 3 Pb, and corners with 6 Pa. Through its 6 O, Pa shares corners with 6 Pb and 6 Cr.", "Our list of phases has no other structure of this formula, so none was compared.", "Few compounds of Pa have been made, so a missing competing phase is likelier than usual.", "Protactinium has no stable isotope, so this crystal is radioactive.", "Its gap is called direct or indirect in the zone of the magnetic cell, which is twice as large as the crystal's primitive cell and folds its bands.", "r²SCAN can choose the wrong magnetic order, or give one to a crystal that really has none."], "caution": "Some of these results are doubtful; see the notes after them.", "values": {"formation_energy_eV_per_atom": -2.441, "energy_above_hull_meV_per_atom": 175, "cohesive_energy_eV_per_atom": 5.74, "band_gap_eV": 1.3, "gap_is_direct": false, "least_direct_gap_eV": 1.55, "density_g_per_cm3": 8.38, "volume_Å3_per_atom": 12.91, "magnetic_order": "antiferromagnetic", "kind_of_order_is_decided_in_this_method": true, "net_moment_μB_per_formula_unit": 0.0, "formation_energy_with_spin_orbit_eV_per_atom": -2.425, "band_gap_with_spin_orbit_eV": 1.33, "dimensions_of_bonding": 3, "is_polar": false, "nearest_neighbours_Å": {"Cr–O": 2.0, "Pb–O": 2.17, "Pa–O": 2.2}, "neighbours": {"Pb": "6 O at 2.17 Å [PbO₆ octahedron, angles 81 to 95°]", "Cr": "6 O at 2.00 Å [CrO₆ octahedron]", "Pa": "6 O at 2.20 Å [PaO₆ octahedron, angles 86 to 94°]", "O": "1 Cr at 2.00 Å, 1 Pb at 2.17 Å and 1 Pa at 2.20 Å"}, "shortest_distances_of_other_pairs_Å": {"Pb–Cr": 3.06, "Pb–Pa": 3.88, "Cr–Pa": 3.88}, "lowest_mixture_of_other_formulas": [{"formula": "PbCrO4", "space_group": "P2_1/c", "share_of_atoms": 0.444, "formation_energy_eV_per_atom": -1.765, "structure_is_from": "the Materials Project"}, {"formula": "PbPa2O6", "space_group": "P-3m1", "share_of_atoms": 0.333, "formation_energy_eV_per_atom": -3.316, "structure_is_by_analogy": true}, {"formula": "CrPaO4", "space_group": "Pbcn", "share_of_atoms": 0.222, "formation_energy_eV_per_atom": -3.265, "structure_is_by_analogy": true}], "energy_above_that_mixture_meV_per_atom": 175}, "structure": {"cell": {"a": 5.294, "c": 4.787}, "sites": [["Pb", "1a", 0, 0, 0], ["Cr", "1c", "1/3", "2/3", 0], ["Pa", "1f", "2/3", "1/3", 0.5], ["O", "6l", 0.0188, 0.3586, 0.2353]], "relaxed_in": "r²SCAN", "before_relaxation": {"source": "a calculated one from the Alexandria database", "space_group": "P312", "cell": {"a": 5.362, "c": 4.832}, "sites": [["Pb", "1a", 0, 0, 0], ["Cr", "1c", "1/3", "2/3", 0], ["Pa", "1f", "2/3", "1/3", 0.5], ["O", "6l", 0.0152, 0.3564, 0.2376]]}}, "notes_on_the_results": {"notes": ["The formation energy is relative to fcc Pb, antiferromagnetic bcc Cr, tetragonal Pa and O₂ molecules.", "Without a U, the gap in r²SCAN of a compound with moments on an open d shell can be several times too narrow."]}, "run_times": {"relaxation_and_ground_state": ["The learned potential PET-OMat, first guess at the structure, which DFT may not use (9 atoms): 8 s on 4 vCPUs (Intel Xeon).", "r²SCAN single point, 8 runs: from 5 s (9 atoms, 4×4×4 k-mesh, light settings) to 34 s (9 atoms, 384 k-points, spin-polarised) on 4 vCPUs, summing to 2.5 min.", "r²SCAN single point, 2 runs (spin-polarised): 8 s (36 atoms, 16 k-points, light settings) and 28 s (18 atoms, 192 k-points) on 16 vCPUs.", "r²SCAN relaxation (9 atoms, 96 k-points, spin-polarised, 5 steps): 29 s on 4 vCPUs (Intel Xeon).", "r²SCAN single point with band energies, 3 runs (18 atoms, spin-polarised): from 7 s (36 k-points, bands at 14 k-points) to 47 s (192 k-points, bands at 108 k-points) on 16 vCPUs, summing to 79 s.", "r²SCAN+SOC single point with band energies (18 atoms, 36 k-points, bands at 14 k-points): 13 s on 16 vCPUs (AMD EPYC).", "Together these used 46 vCPU-minutes."]}}